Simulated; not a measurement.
{"formula": "NaCaPS4", "space_group": "P2_1/m", "property": "refractive index and optical absorption", "method": {"name": "r²SCAN by independent particles, moved to HSE06's gap, without excitons, local fields, phonons or spin–orbit coupling", "program": "dft", "known_error": "In our tests on 54 crystals with direct gaps over 1.2 eV, it missed the refractive index measured below the gap by 3% on average, while Abbe numbers were about a quarter too high, and absorption near the edge was often only half the measured."}, "notes": ["The onsets share the error of HSE06's gap. In our tests on 150 semiconductors to which it gave 1 to 4 eV, HSE06 missed the measured gap by 0.3 eV on average, and was up to about 1 eV too narrow in ionic ones.", "The remaining notes are on the crystal's structure and ground state.", "The gap in r²SCAN is typically 20 to 30% too narrow, by our tests."], "structure": {"cell": {"a": 6.461, "b": 6.564, "c": 7.938, "beta": 105.6}, "sites": [["Na", "2e", 0.2316, 0.25, 0.052], ["Ca", "2e", 0.2309, 0.25, 0.553], ["P", "2e", 0.7759, 0.25, 0.6937], ["S", "2e", 0.5816, 0.25, 0.8559], ["S", "2e", 0.6107, 0.25, 0.4358], ["S", "4f", 0.0185, 0.5051, 0.2579]], "relaxed_in": "r²SCAN", "starting_structure": "a calculated one from the Alexandria database"}, "values": {"refractive_index_at_long_wavelengths": 2.09, "electronic_permittivity": 4.38, "refractive_index_at_589_nm": 2.16, "refractive_index_at_589_nm_by_polarisation": {"at 31° from c": 2.14, "along b": 2.16, "at 16° from a": 2.19}, "birefringence_at_long_wavelengths": 0.046, "birefringence_at_589_nm": 0.055, "abbe_number": 22, "onset_of_direct_absorption_at_1_per_μm_eV": 4.08, "onset_above_band_gap_eV": 0.55, "onset_of_direct_absorption_at_10_per_μm_eV": 4.61, "direct_absorption_at_589_nm_per_μm": 0, "efficiency_of_an_ideal_solar_cell_0.5_μm_thick_by_direct_absorption_percent": 0.1}, "ground_state": {"method": "r²SCAN", "program": "dft", "energy_above_hull_meV_per_atom": 0, "magnetic_order": "none"}, "notes_on_the_results": {"notes": ["Every transition is moved up by 0.69 eV, which makes the least direct gap 3.66 eV, as in HSE06. The band gap in HSE06 is 3.53 eV, and without phonons nothing is absorbed between the two.", "The transition across r²SCAN's least direct gap, at Γ, is forbidden or nearly so: its Kane energy 2|p|²/m is under 0.01 eV. The first transition at that point whose mean Kane energy is 1 eV or more lies 1.10 eV higher.", "Direct absorption that is under 1 per μm, but can still matter in a thick piece, begins at the least direct gap of 3.66 eV.", "Some polarisation reaches 1 per μm at 3.96 eV, and at 4.18 eV all of them do, a spread of 0.22 eV. The first polarisation lies along b and the last nearly perpendicular to the bc plane, 90° apart.", "Up to 11 eV, the mean ε₂, smoothed by 0.1 eV, has peaks of 7.3 at 7.0 eV and 7.0 at 8.9 eV."]}, "run_times": {"this_property": ["HSE06 single point with band energies (14 atoms, 30 k-points, bands at 6 k-points): 15 s on 16 vCPUs (Intel Xeon).", "r²SCAN single point with independent-particle optics (14 atoms, 60 k-points, 119 bands, k·p interpolation between the k-points): 85 s on 4 vCPUs (Intel Xeon).", "r²SCAN single point with independent-particle optics (14 atoms, 60 k-points, 1 k-point for the optics, 38 empty bands): 23 s on 4 vCPUs (Intel Xeon).", "Together these used 11 vCPU-minutes."]}}